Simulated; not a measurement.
{"formula": "SrMg2As2", "space_group": "P-3m1", "property": "point defect", "of": {"defect": "Mg vacancy"}, "method": {"name": "HSE06 supercell at one k-point, with the atoms held where r²SCAN+rVV10 left them after a search in PBEsol, and corrected for its size", "program": "VASP 6.6.1, with our DFT code for the band gap and the permittivities, and pydefect 0.10.1 for the correction", "known_error": "This sort of defect wasn't checked systematically, but donors' levels deeper than 0.1 eV were 0.3 eV from measured ones on average, and anion vacancies' 0.5 eV; it binds localised holes less deeply than our study in r²SCAN, by up to 2 eV in the widest gaps."}, "notes": ["Charges from +4 to −2 were calculated, in a supercell of 50 atoms whose images lie 10.6 Å apart. There, at one mean-value k-point, away from Γ, VASP relaxed 28 defect structures with PBEsol, and then, with r²SCAN+rVV10, the best at each charge that the defect held. A relaxation stops, often at its first step in the second functional, once it is predicted to gain under 4 meV more in the first or 8 meV in the second, and that gain is counted. One that runs out of steps may have up to 50 meV left. The size correction (after Kumagai and Oba) uses a static permittivity of 12.4 to 14.2 by axis.", "At a charge of 0 or above, the vacancy's holes can bond the anions around it in many ways. So further starting structures brought those anions together, or moved one towards the empty site. The most promising new structures, if any, were also relaxed in r²SCAN+rVV10, and count where it finds them clearly lower. A still lower one isn't ruled out.", "The remaining notes are on the crystal's structure and ground state.", "The gap in r²SCAN+rVV10 is typically 20 to 30% too narrow, by our tests."], "caution": "Some of these results are doubtful; see the notes after them.", "structure": {"cell": {"a": 4.401, "c": 7.385}, "sites": [["Sr", "1a", 0, 0, 0], ["Mg", "2d", "1/3", "2/3", 0.3715], ["As", "2d", "1/3", "2/3", 0.738]], "relaxed_in": "r²SCAN+rVV10", "starting_structure": "a calculated one from the Materials Project"}, "values": {"host_band_gap_eV": 1.95, "stable_charges": null, "transition_levels": [{"charges": "-1/-2", "above_valence_band_eV": null, "below_conduction_band_eV": null}]}, "ground_state": {"method": "r²SCAN+rVV10", "program": "our DFT code", "energy_above_hull_meV_per_atom": 0, "magnetic_order": "none"}, "notes_on_the_results": {"notes": ["VASP then ran HSE06 on five of the defect's structures and on the perfect cell, with the atoms held. Those are the states that were stable in r²SCAN or might become so, and the hybrid hasn't tested any other charge. The valence-band top is the perfect cell's highest level, moved by r²SCAN's step from its k-point to the true top, and the gap of 2.0 eV is HSE06's by our DFT code.", "A carrier is widely spread in the hybrid. In so small a cell its exchange with itself and the size correction then make its level too deep, so that isn't settled. In our tests such acceptors came out 0.15 to 0.35 eV deeper than measured.", "A charge of +2 isn't counted, since its last carriers may belong to the host, and stay near the defect only in so small a cell. But it may be a real state of the defect.", "As the Fermi level rises through the gap, the defect's charge seems to go from +2 to −1, then −2. (+2/−1) isn't settled: at a charge of 0, a further hole may well be held like the one before it, but this method can't show by how much. The charge of +2 may not be stable at all, since the state at a charge of 0 may lie lower. (−1/−2) isn't settled, and came out 0.36 eV above the valence-band top and 1.59 eV below the conduction-band bottom.", "Counting from the valence-band top, the study from r²SCAN+rVV10's energies, in the same gap, has (+2/−1) unsettled at 0.08 eV; (−1/−2) at 0.54 eV. That study's energy at a charge of −1 isn't plain r²SCAN's, whose self-interaction tends to spread a carrier. The trapped hole's energy is taken from its orbital, as calculated in the same structure without that carrier. Not all of that study's levels are settled.", "At a charge of −2, its 4 nearest As (at first 2.67 to 2.71 Å away) move about 0.1 Å outwards, and its 3 nearest Mg (at first 3.17 Å away) move about 0.25 Å inwards. At a charge of −1, with one unpaired electron and 44% of the atoms' spin on one As, its 4 nearest As (at first 2.67 to 2.71 Å away) move about 0.1 Å outwards, and its 3 nearest Mg (at first 3.17 Å away) move about 0.2 Å inwards. At a charge of +2, one As atom nearby moves 2.7 Å, into the empty site, and then has 3 As at 2.68 to 2.72 Å and 3 Mg at 3.18 to 3.22 Å.", "At a charge of −1 a carrier has a wide orbital, which in so small a cell gains up to 0.11 eV too much by exchange with itself, so it may be bound that much less. With self-interaction taken out, the study in r²SCAN traps a hole 0.54 eV from the valence-band top, at a charge of −1. Methods can differ by half an eV or more on such a carrier, even on one structure.", "These further numbers aren't settled. By HSE06's own states, at +2, +1, 0, −1 and −2, (0/−1) lies 0.05 eV inside the valence band, and (+2/−1) lies 0.22 eV above the valence-band top. The energy of so spread a hole depends on the cell. At its one k-point, the perfect crystal's highest filled level lies 0.13 eV below the valence-band top, and the hole gains up to 0.11 eV by exchange with itself.", "At a charge of +2 it has in effect become As on Mg's site beside a vacancy of As. No barrier to that change was calculated, so a plain vacancy may persist, with other levels. Only the nearest neighbours are listed, so longer bonds may be left out."]}, "run_times": {"this_property": ["Our DFT code, r²SCAN single point, 2 runs (5 atoms): 6 s (75 k-points) and 7 s (375 k-points) on 4 vCPUs (AMD EPYC).", "Our DFT code, r²SCAN single point with band energies, 2 runs (5 atoms, 75 k-points): 7 s (bands at 25 k-points) and 9 s (bands at 69 k-points) on 4 vCPUs (AMD EPYC).", "Our DFT code, HSE06 single point with band energies (5 atoms, 75 k-points, bands at 4 k-points): 20 s on 16 vCPUs (AMD EPYC).", "Our DFT code, r²SCAN single point with band energies (5 atoms, 196 k-points, bands at 4 k-points): 6 s on 4 vCPUs (AMD EPYC).", "Our DFT code, r²SCAN DFPT Γ-point phonons, permittivity and Born charges with their ground state (5 atoms, 144 k-points, 320-point k-mesh for the density and further k-points of its own for the field's response): 20 s on 16 vCPUs (AMD EPYC).", "pydefect, finite-size charge corrections, 34 runs: 2 to 5 s each on 4 vCPUs, summing to 92 s.", "Its runs, timed or not, include those on the perfect crystal, and the semilocal search for the defect's structures."]}}